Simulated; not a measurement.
{"formula": "Ca2Pd2Cu", "space_group": "C2/c", "property": "Bader charges", "method": {"name": "r²SCAN, with Bader's analysis of the density", "program": "our DFT code", "known_error": "In our tests on over 100 crystals, our DFT code's and VASP's mean charges of an element differed by 0.01 e in the median, and by about 0.3 e at most, in perchlorates, where our DFT code's match a calculation with all the electrons."}, "notes": ["A Bader charge is not an oxidation state: in a salt it's usually smaller, and in an alloy it also counts how the atoms share the space.", "Our own script averages the atoms' charges, and gives any maximum of the density on a bond between two like atoms of a non-metal or metalloid to those atoms.", "Electrons between the atoms, as in an electride, count as an atom's unless the density has a maximum there."], "caution": "The crystal's structure or ground state is in some doubt; see the notes after the results.", "structure": {"cell": {"a": 9.725, "b": 5.53, "c": 7.854, "beta": 104.16}, "sites": [["Ca", "8f", 0.1506, 0.1356, 0.152], ["Pd", "8f", 0.1269, 0.3704, 0.5015], ["Cu", "4e", 0, 0.6484, 0.25]], "relaxed_in": "r²SCAN", "starting_structure": "a calculated one from the Alexandria database"}, "values": {"mean_charges_e": {"Ca": 1.35, "Pd": -1.12, "Cu": -0.45}, "mean_basin_volumes_Å3": {"Ca": 14.3, "Pd": 26.4, "Cu": 20.9}}, "ground_state": {"method": "r²SCAN", "program": "our DFT code", "energy_above_hull_meV_per_atom": 13, "magnetic_order": "none"}, "notes_on_the_results": {"notes": ["The remaining notes are on the crystal's structure and ground state.", "The crystal lies 13 meV per atom above another structure of this formula, one built by analogy with a form of Ca₂Pd₂Ag, in space group Immm."]}, "run_times": {"this_property": ["Our DFT code, r²SCAN single point with Bader charges (10 atoms, 450 k-points): 28 s on 16 vCPUs (Intel Xeon)."]}}